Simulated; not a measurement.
{"formula": "La7ReCl12", "space_group": "R-3", "property": "Bader charges", "method": {"name": "r²SCAN+rVV10, with Bader's analysis of the density", "program": "our DFT code", "known_error": "In our tests on over 100 crystals, our DFT code's and VASP's mean charges of an element differed by 0.01 e in the median, and by about 0.3 e at most, in perchlorates, where our DFT code's match a calculation with all the electrons."}, "notes": ["Sites are numbered by element in the order of the structure's list, and are given only where an element's atoms differ by 0.05 e or more.", "A Bader charge is not an oxidation state: in a salt it's usually smaller, and in an alloy it also counts how the atoms share the space.", "Our own script averages the atoms' charges, and gives any maximum of the density on a bond between two like atoms of a non-metal or metalloid to those atoms.", "The values leave out spin–orbit coupling.", "The remaining notes are on the crystal's structure and ground state.", "r²SCAN+rVV10 can choose the wrong magnetic order, or give one to a crystal that really has none."], "caution": "The crystal's structure or ground state is in some doubt; see the notes after the results.", "values": {"mean_charges_e": {"La": 1.67, "Re": -2.35, "Cl": -0.78}, "charges_of_unlike_sites_e": {"La1": 1.9, "La2": 1.63}, "mean_basin_volumes_Å3": {"La": 23.7, "Re": 35.9, "Cl": 35.5}}, "structure": {"cell": {"a": 15.018, "c": 10.101}, "sites": [["La", "3a", 0, 0, 0], ["La", "18f", 0.0331, 0.1672, 0.3401], ["Re", "3b", 0, 0, 0.5], ["Cl", "18f", 0.0248, 0.5697, 0.1644], ["Cl", "18f", 0.0379, 0.1744, 0.8456]], "relaxed_in": "r²SCAN+rVV10", "starting_structure": "a calculated one from the Alexandria database"}, "ground_state": {"method": "r²SCAN+rVV10", "program": "our DFT code", "energy_above_hull_meV_per_atom": 68, "magnetic_order": "ferromagnetic", "kind_of_order_is_decided_in_this_method": false}, "notes_on_the_results": {"notes": ["The basins leave out 5% of the cell, where the density is under 0.001 electrons per bohr³.", "The remaining notes are on the crystal's structure and ground state.", "The magnetic order is undecided, since a rougher run with opposed spins, which are slight within the atomic spheres, ended near or below parallel spins and wasn't followed up.", "In r²SCAN+rVV10, a gap as narrow as this crystal's is often half the real one, or less."]}, "run_times": {"this_property": ["Our DFT code, r²SCAN+rVV10 single point with Bader charges (20 atoms, 4×4×4 k-mesh, spin-polarised): 90 s on 16 vCPUs (Intel Xeon)."]}}